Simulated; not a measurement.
{"formula": "RbNaAs2O6", "space_group": "C2/c", "property": "electric field gradients and quadrupole couplings", "method": {"name": "r²SCAN", "program": "dft", "known_error": "In our tests on 74 crystals, 83 quadrupole couplings of various elements lay typically 10% from the measured ones, and within 25% four times in five, though small ones can be far off."}, "notes": ["The gradients are for atoms at rest. Vzz is the tensor's principal value of largest size. A coupling is the size of eQVzz/h, for the isotope's tabulated quadrupole moment Q (Stone, IAEA, INDC(NDS)-0833, 2021). A site's number counts its element's sites in the structure's order.", "The remaining notes are on the crystal's structure and ground state.", "The gap in r²SCAN is typically 20 to 30% too narrow, by our tests."], "caution": "Some of these results are doubtful; see the notes after them.", "structure": {"cell": {"a": 11.158, "b": 11.969, "c": 4.887, "beta": 93.06}, "sites": [["Rb", "4e", 0, 0.1144, 0.25], ["Na", "4e", 0, 0.6729, 0.25], ["As", "8f", 0.2139, 0.4167, 0.2431], ["O", "8f", 0.1222, 0.3172, 0.1416], ["O", "8f", 0.1401, 0.0966, 0.7545], ["O", "8f", 0.1681, 0.4556, 0.5743]], "relaxed_in": "r²SCAN", "starting_structure": "a calculated one from the Alexandria database"}, "values": {"sites": {"Rb": {"Vzz_1e21_V_per_m2": 0.2, "asymmetry": 0.52, "isotope": "87Rb", "quadrupole_coupling_size_MHz": 0.655, "highest_NQR_line_MHz": 0.342}, "Na": {"Vzz_1e21_V_per_m2": -2.47, "asymmetry": 0.22, "isotope": "23Na", "quadrupole_coupling_size_MHz": 6.22, "highest_NQR_line_MHz": 3.14}, "As": {"Vzz_1e21_V_per_m2": -20.3, "asymmetry": 0.51, "Vzz_axis": "at 28° to its shortest bond (to O)", "isotope": "75As", "quadrupole_coupling_size_MHz": 153, "highest_NQR_line_MHz": 79.8}, "O1": {"Vzz_1e21_V_per_m2": 14.4, "asymmetry": 0.23, "isotope": "17O", "quadrupole_coupling_size_MHz": 8.9, "highest_NQR_line_MHz": 2.64}, "O2": {"Vzz_1e21_V_per_m2": 14.5, "asymmetry": 0.14, "isotope": "17O", "quadrupole_coupling_size_MHz": 9.0, "highest_NQR_line_MHz": 2.69}, "O3": {"Vzz_1e21_V_per_m2": 13.0, "asymmetry": 0.81, "isotope": "17O", "quadrupole_coupling_size_MHz": 8.06, "highest_NQR_line_MHz": 2.2}}}, "ground_state": {"method": "r²SCAN", "program": "dft", "energy_above_hull_meV_per_atom": 44, "magnetic_order": "none"}, "notes_on_the_results": {"notes": ["By Löwdin's projections, As's p orbital along the axis of Vzz holds 0.66 electrons, and the two across it 0.68 each on average. These counts move charge from anions to cations, so they compare only between sites with like neighbours, and to about 0.03 electron. In our tests an imbalance of under 0.2 electron followed the gradient poorly.", "Where the asymmetry is near 1, Vzz's sign and axis say little."]}, "run_times": {"this_property": ["r²SCAN single point with electric field gradients (20 atoms, 135 k-points): 14 s on 16 vCPUs (Intel Xeon).", "r²SCAN single point (20 atoms, 135 k-points): 15 s on 16 vCPUs (Intel Xeon).", "Together these used 7.7 vCPU-minutes."]}}